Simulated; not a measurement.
{"formula": "Hf2AuZn6", "space_group": "P-3m1", "property": "Bader charges", "method": {"name": "r²SCAN, with Bader's analysis of the density", "program": "our DFT code", "known_error": "In our tests on over 100 crystals, our DFT code's and VASP's mean charges of an element differed by 0.01 e in the median, and by about 0.3 e at most, in perchlorates, where our DFT code's match a calculation with all the electrons."}, "notes": ["A Bader charge is not an oxidation state: in a salt it's usually smaller, and in an alloy it also counts how the atoms share the space.", "Our own script averages the atoms' charges, and gives any maximum of the density on a bond between two like atoms of a non-metal or metalloid to those atoms.", "Electrons between the atoms, as in an electride, count as an atom's unless the density has a maximum there.", "The values leave out spin–orbit coupling."], "structure": {"cell": {"a": 5.39, "c": 5.752}, "sites": [["Hf", "2d", "1/3", "2/3", 0.1187], ["Au", "1a", 0, 0, 0], ["Zn", "6i", 0.1788, 0.8212, 0.6654]], "relaxed_in": "r²SCAN", "starting_structure": "a calculated one from the Alexandria database"}, "values": {"mean_charges_e": {"Hf": 1.4, "Au": -1.23, "Zn": -0.26}, "mean_basin_volumes_Å3": {"Hf": 16.3, "Au": 21.5, "Zn": 15.1}}, "ground_state": {"method": "r²SCAN", "program": "our DFT code", "energy_above_hull_meV_per_atom": 84, "magnetic_order": "none"}, "run_times": {"this_property": ["Our DFT code, r²SCAN single point with Bader charges (9 atoms, 9×9×9 k-mesh): 51 s on 4 vCPUs (Intel Xeon)."]}}